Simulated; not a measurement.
{"formula": "Rb4Cd2PbGe", "space_group": "Amm2", "property": "spin–orbit splittings at the band edges", "method": {"name": "r²SCAN with spin–orbit coupling", "program": "dft", "known_error": "In our tests on 11 semiconductors with no atom heavier than tellurium, r²SCAN's split-off energies were typically 5% under the measured ones (in Carrier and Wei, arXiv:cond-mat/0403409), while its gaps are usually too narrow, and its spin splittings have had only one test against measurement (Sakano et al., arXiv:1205.3005)."}, "notes": ["The bands, and so the gap, were made self-consistent with spin–orbit coupling, with no atom moved.", "Coordinates of k are in the reciprocal axes of the conventional cell.", "The remaining notes are on the crystal's structure and ground state.", "Without spin–orbit coupling, the gap in r²SCAN of a compound of Pb, Bi or Po can be far wider than the real one, as it is in PbTe and Bi₂Te₃."], "values": {"r²SCAN_gap_without_the_coupling_eV": 0.35, "r²SCAN_gap_with_the_coupling_eV": 0.33, "valence_top_at": "near k = (0, 0.96, 0)", "conduction_bottom_at": "near k = (0.02, 0, 0)", "valence_spin_splitting_meV": 13, "valence_spin_splitting_coefficient_α_eV_Å": 0.29, "conduction_spin_splitting_meV": 15, "conduction_spin_splitting_coefficient_α_eV_Å": 0.39}, "structure": {"cell": {"a": 6.68, "b": 11.292, "c": 8.546}, "sites": [["Rb", "4d", 0, 0.1665, 0], ["Rb", "4e", 0.5, 0.1733, 0.2867], ["Cd", "4c", 0.2624, 0, 0.6619], ["Pb", "2a", 0, 0, 0.4002], ["Ge", "2b", 0.5, 0, 0.9043]], "relaxed_in": "r²SCAN", "starting_structure": "a calculated one from the Open Quantum Materials Database"}, "ground_state": {"method": "r²SCAN", "program": "dft", "energy_above_hull_meV_per_atom": 2, "magnetic_order": "none"}, "notes_on_the_results": {"notes": ["Without the coupling, the valence edge at the zone-boundary point k = (0, 1, 0) has three levels within 829 meV. With it, the second pair of levels there lies 578 meV lower than the first, and the third 981 meV lower. The closest fit to one threefold level has a split-off energy of 424 meV. That doesn't count as a value, since levels so far apart may be unrelated, and fit by chance.", "Without the coupling, the conduction edge isn't a threefold level that lies clear of the other bands, so it gets no split-off energy.", "Spins at the valence edge: the band's two branches lie 13 meV apart. The edge lies 0.023 Å⁻¹ from the zone-boundary point k = (0, 1, 0), where time reversal makes them meet, and 3.1 meV higher than the band there. Near that point they part by 2αk, with a linear coefficient α of 0.29 eV Å along [0 1 0] and next to nothing across it. The spins keep mostly to one axis, along [1 0 0]. Their component along it makes up 100% of their squared length, with each direction of k weighted by its splitting squared. Rashba's pattern makes up 54% of the spins' squared length, with the same weights.", "Spins at the conduction edge: the band's two branches lie 15 meV apart. The edge lies 0.020 Å⁻¹ from Γ, where time reversal makes them meet, and 3.1 meV lower than the band there. Near Γ they part by 2αk, with a linear coefficient α of 0.39 eV Å along [1 0 0], 0.24 along [0 1 0], and next to nothing at right angles to both. The spins turn the opposite way to k as k goes round the point, in Dresselhaus's pattern. Their component along any one axis makes up at most 73% of their squared length, with each direction of k weighted by its splitting squared. Rashba's pattern makes up 5% of the spins' squared length, with the same weights."]}, "run_times": {"this_property": ["r²SCAN+SOC single point with band energies (8 atoms, 48 k-points, with a search for the band edges over many further k-points): 39 s on 16 vCPUs (Intel Xeon)."]}}